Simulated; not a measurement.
{"formula": "Sr2Co(PO4)2", "space_group": "P2_1/c", "property": "refractive index and optical absorption", "method": {"name": "r²SCAN+U by independent particles, moved to HSE06's gap, without excitons, local fields, phonons or spin–orbit coupling", "program": "dft", "known_error": "We have no test on magnets, and in our tests on 54 other crystals with direct gaps over 1.2 eV, it missed the refractive index measured below the gap by 3% on average."}, "notes": ["In a magnet one shift for all transitions is crude, and those within an ion's own shell, which colour many such crystals, are missing.", "The onsets share the error of HSE06's gap. In our tests on 44 magnetic insulators of 3d metals, HSE06 missed the measured gap, mostly an edge of absorption, by 0.7 eV on average, and was usually too wide.", "Coordinates of k are in the reciprocal axes of the conventional cell.", "The remaining notes are on the crystal's structure and ground state.", "In our tests on oxides, the gap in r²SCAN with a U missed measured ones by 0.5 eV on average, and was about as often too wide as too narrow.", "r²SCAN+U can choose the wrong magnetic order, or give one to a crystal that really has none."], "caution": "Some of these results are doubtful; see the notes after them.", "values": {"refractive_index_at_long_wavelengths": 1.66, "electronic_permittivity": 2.74, "refractive_index_at_589_nm": 1.67, "refractive_index_at_589_nm_by_polarisation": {"along b": 1.67, "at 39° from a": 1.67, "at 46° from c": 1.68}, "birefringence_at_long_wavelengths": 0.009, "birefringence_at_589_nm": 0.01, "abbe_number": 67, "onset_of_direct_absorption_at_1_per_μm_eV": 5.67, "onset_above_band_gap_eV": 0.74, "onset_of_direct_absorption_at_10_per_μm_eV": 7.13, "direct_absorption_at_589_nm_per_μm": 0, "efficiency_of_an_ideal_solar_cell_0.5_μm_thick_by_direct_absorption_percent": 0.0}, "structure": {"cell": {"a": 11.716, "b": 10.018, "c": 9.068, "beta": 97.35}, "sites": [["Sr", "4e", 0.1515, 0.1497, 0.6677], ["Sr", "4e", 0.1896, 0.728, 0.3376], ["Sr", "4e", 0.4946, 0.6139, 0.6965], ["Co", "2a", 0, 0, 0], ["Co", "4e", 0.3239, 0.1092, 0.3734], ["P", "4e", 0.0417, 0.0699, 0.2928], ["P", "4e", 0.2868, 0.0729, 0.9903], ["P", "4e", 0.3737, 0.6032, 0.0645], ["O", "4e", 0.0207, 0.1549, 0.1452], ["O", "4e", 0.0576, 0.575, 0.7393], ["O", "4e", 0.0657, 0.5843, 0.1296], ["O", "4e", 0.1485, 0.124, 0.3898], ["O", "4e", 0.165, 0.0199, 0.9318], ["O", "4e", 0.2951, 0.7106, 0.1154], ["O", "4e", 0.2918, 0.1281, 0.1478], ["O", "4e", 0.3161, 0.1864, 0.8848], ["O", "4e", 0.3412, 0.0414, 0.6041], ["O", "4e", 0.3605, 0.6043, 0.8913], ["O", "4e", 0.3735, 0.5389, 0.4723], ["O", "4e", 0.5022, 0.132, 0.3637]], "relaxed_in": "r²SCAN+U (U = 2.3 eV on Co)", "starting_structure": "a measured one from the Crystallography Open Database"}, "ground_state": {"method": "r²SCAN+U", "program": "dft", "energy_above_hull_meV_per_atom": 0, "magnetic_order": "ferrimagnetic", "kind_of_order_is_decided_in_this_method": false}, "notes_on_the_results": {"notes": ["Every transition is moved up by 1.13 eV, which makes the least direct gap 4.94 eV, as in HSE06. That is also its band gap.", "The transition across r²SCAN+U's least direct gap, at the zone-boundary point k = (0.5, 0, 0), is weak: its Kane energy 2|p|²/m is 0.01 eV, as a mean over polarisations. Several states lie at each end, and the Kane energy is summed over those at one end. The first transition at that point whose mean Kane energy is 1 eV or more lies 2.61 eV higher.", "Direct absorption that is under 1 per μm, but can still matter in a thick piece, begins at the least direct gap of 4.94 eV.", "Some polarisation reaches 1 per μm at 4.94 eV, but from 5.14 to 5.66 eV none does, and only at 5.69 eV do they all. The first polarisation lies at 8° from c and the last at 29° from c, 36° apart. In between, the strongest absorption falls back to 0.16 per μm, at 5.56 eV.", "Up to 12 eV, the mean ε₂, smoothed by 0.1 eV, has peaks of 0.54 at 7.6 eV and 3.0 at 11.3 eV.", "A weaker band lies below the main absorption, and the onset at 1 per μm may be either's.", "The remaining notes are on the crystal's structure and ground state.", "The magnetic order is undecided, since the lowest states are too close to rank with confidence."]}, "run_times": {"this_property": ["HSE06 single point with band energies (78 atoms, 4 k-points, bands at 7 k-points, spin-polarised): 7.0 min on 32 vCPUs (Intel Xeon).", "r²SCAN+U single point with independent-particle optics (78 atoms, 40 k-points, 317 empty bands, k·p interpolation between the k-points, spin-polarised): 73 min on 32 vCPUs (AMD EPYC).", "r²SCAN+U single point with independent-particle optics (78 atoms, 40 k-points, 1 k-point for the optics, 221 empty bands, spin-polarised): 34 min on 16 vCPUs (AMD EPYC).", "Together these used 52 vCPU-hours."]}}